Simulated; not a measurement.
{"formula": "FeSe2", "space_group": "Pnnm", "property": "point defect", "of": {"defect": "Se vacancy"}, "method": {"name": "DD-RSH-CAM supercell at one k-point, with the atoms held where r²SCAN left them after a search in PBEsol, and corrected for its size", "program": "VASP 6.6.1, with our DFT code for the band gap and the permittivities, and pydefect 0.10.1 for the correction", "known_error": "Seven anion vacancies' levels were 0.2 eV from measured ones on average."}, "notes": ["Charges from +2 to −4 were calculated, in a supercell of 48 atoms whose images lie 9.6 Å apart. There, at one mean-value k-point, away from Γ, VASP relaxed 22 defect structures with PBEsol, and then, with r²SCAN, the best at each charge that the defect held. A relaxation stops, often at its first step in the second functional, once it is predicted to gain under 4 meV more in the first or 8 meV in the second, and that gain is counted. One that runs out of steps may have up to 50 meV left. The size correction (after Kumagai and Oba) uses a static permittivity of 18 to 27 by axis.", "VASP then ran DD-RSH-CAM on six of the defect's structures and on the perfect cell, with the atoms held. Those are the states that were stable in r²SCAN or might become so, and the hybrid hasn't tested any other charge. The valence-band top is the perfect cell's highest level, moved by r²SCAN's step from its k-point to the true top, and the gap of 1.4 eV is DD-RSH-CAM's by our DFT code. DD-RSH-CAM's share of exact exchange falls from 100% at short range to 6% at long range, which is the inverse of the crystal's electronic permittivity, and is half way between at 0.3 Å. Where a band edge is made of d levels whose shell isn't full, DD-RSH-CAM's gap can be far too wide: by 1 to 3 eV in the monoxides from MnO to NiO (Liu et al., 2020, J. Phys.: Condens. Matter 32, 015502). In our tests it is 0.7 eV too wide in TiO₂, whose shell is empty, and in LiCoO₂, whose cobalt has no moment, it is 6.5 eV where HSE06 gives 4.2."], "caution": "Some of these results are doubtful; see the notes after them.", "values": {}, "structure": {"cell": {"a": 4.783, "b": 5.759, "c": 3.583}, "sites": [["Fe", "2a", 0, 0, 0], ["Se", "4g", 0.2133, 0.3697, 0]], "relaxed_in": "r²SCAN", "starting_structure": "a measured one from the Crystallography Open Database"}, "ground_state": {"method": "r²SCAN", "program": "our DFT code", "energy_above_hull_meV_per_atom": 21, "magnetic_order": "none"}, "notes_on_the_results": {"notes": ["Its levels in DD-RSH-CAM aren't settled, since not every run finished soundly.", "Counting from the valence-band top, the study from r²SCAN's energies, in HSE06's gap of 1.6 eV, has (+1/0) at 0.71 eV; (0/−1) at 0.72 eV; (−1/−2) at 0.90 eV. That puts (+1/0) 0.88 eV, (0/−1) 0.87 eV and (−1/−2) 0.69 eV below HSE06's conduction-band bottom.", "These further numbers aren't settled. A state at a charge of −3 isn't counted, since some of the charge is in a band. If it is counted, then by DD-RSH-CAM's own states, at +2, +1, 0 and −3, (+1/−3) lies 0.06 eV below the conduction-band bottom. The energy of so spread an electron depends on the cell. At its one k-point, the perfect crystal's lowest empty level lies 0.30 eV above the conduction-band bottom, and the electron gains up to 0.12 eV by exchange with itself.", "The remaining notes are on the crystal's structure and ground state.", "At its size, the gap in r²SCAN is typically 20 to 40% too narrow, by our tests, and can be under half the real one."]}, "run_times": {"this_property": ["Our DFT code, r²SCAN DFPT permittivity and Born charges with their ground state (6 atoms, 240 k-points, further k-points of its own for the field's response): 11 s on 16 vCPUs (AMD EPYC).", "Our DFT code, RPA@r²SCAN dielectric matrix at one q-point with its ground state (6 atoms, 8 k-points, 886 empty bands, 150 eV screening cutoff): 23 s on 4 vCPUs (AMD EPYC).", "Our DFT code, DD-RSH-CAM single point (6 atoms, 192 k-points): 56 s on 16 vCPUs (AMD EPYC).", "Our DFT code, DD-RSH-CAM's screened stand-in single point with band energies (6 atoms, 192 k-points, bands at 8 k-points): 2.6 min on 16 vCPUs (AMD EPYC).", "Our DFT code, r²SCAN single point (6 atoms, 90 k-points): 5 s on 4 vCPUs (AMD EPYC).", "Our DFT code, HSE06 single point with band energies (6 atoms, 192 k-points, bands at 8 k-points): 1.9 min on 16 vCPUs (AMD EPYC).", "Our DFT code, r²SCAN single point with band energies (6 atoms, 250 k-points, bands at 4 k-points): 8 s on 4 vCPUs (AMD EPYC).", "Our DFT code, r²SCAN DFPT Γ-point phonons, permittivity and Born charges with their ground state (6 atoms, 240 k-points, further k-points of its own for the field's response): 24 s on 16 vCPUs (AMD EPYC).", "pydefect, finite-size charge corrections, 30 runs: 1 to 3 s each on 4 vCPUs (AMD EPYC), summing to 70 s.", "Its runs, timed or not, include those on the perfect crystal, and the semilocal search for the defect's structures."]}}